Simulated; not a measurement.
{"series": "The resistance of grain boundaries in RhAl (CsCl type): symmetric tilt about [1-10]", "what_changes": "the tilt angle, which is 0° on (001). A member keeps its usual name, which may be another description of the same boundary.", "about": "These values are gathered from the members' own records, and the series may have further members that aren't given here. A pair of members is compared in the methods that have both. The methods disagree on it if two put it in opposite orders, each by more than any stated margin, and it's otherwise too close to tell if one is within that margin. Signs are counted likewise. A percentage is null where the mean size is within the margin. Agreement between methods doesn't show that they're right.", "quantities": [{"quantity": "the specific resistance at 300 K, in fΩ m²", "methods_and_checks": ["Landauer transmission from plane-wave DFT, in r²SCAN, PBEsol and LAK (the meta-GGA of Lebeda, Aschebrock and Kümmel), across one flat, ordered boundary that r²SCAN relaxed from potentials' proposals. The resistance leaves out the perfect crystals' ballistic one. We found no usable measurement of the resistance of a boundary or fault in such a compound. On elemental metals' clean boundaries this method missed its lab check, as in earlier studies, since real polycrystals resisted up to several times as much."], "members": [{"member": "Σ51 (117)[1-10] symmetric tilt boundary, at 22.8°", "note": "In the transmission's longer slab r²SCAN leaves a force of 0.14 eV/Å on a relaxed atom.", "r²SCAN": 2.17, "PBEsol": 2.05, "LAK": 2.39}, {"member": "Σ19 (116)[1-10] symmetric tilt boundary, at 26.5°", "note": "In the transmission's longer slab r²SCAN leaves a force of 0.12 eV/Å on a relaxed atom.", "r²SCAN": 2.36, "PBEsol": 2.26, "LAK": 2.56}, {"member": "Σ27 (115)[1-10] symmetric tilt boundary, at 31.6°", "note": "In the transmission's longer slab r²SCAN leaves a force of 0.13 eV/Å on a relaxed atom.", "r²SCAN": 4.57, "PBEsol": 4.26, "LAK": 5.09}, {"member": "Σ9 (114)[1-10] symmetric tilt boundary, at 38.9°", "r²SCAN": 3.65, "PBEsol": 3.55, "LAK": 3.81}, {"member": "Σ57 (227)[1-10] symmetric tilt boundary, at 44.0°", "note": "In the transmission's longer slab r²SCAN leaves a force of 0.10 eV/Å on a relaxed atom.", "r²SCAN": 2.53, "PBEsol": 2.41, "LAK": 2.74}, {"member": "Σ11 (113)[1-10] symmetric tilt boundary, at 50.5°", "note": "In the transmission's longer slab r²SCAN leaves a force of 0.11 eV/Å on a relaxed atom.", "r²SCAN": 2.25, "PBEsol": 2.18, "LAK": 2.36}, {"member": "Σ3 (112)[1-10] symmetric tilt boundary, at 70.5°", "r²SCAN": 1.87, "PBEsol": 1.86, "LAK": 1.91}, {"member": "Σ43 (335)[1-10] symmetric tilt boundary, at 80.6°", "note": "In the transmission's longer slab r²SCAN leaves a force of 0.11 eV/Å on a relaxed atom.", "r²SCAN": 2.68, "PBEsol": 2.6, "LAK": 2.84}, {"member": "Σ17 (223)[1-10] symmetric tilt boundary, at 86.6°", "r²SCAN": 3.09, "PBEsol": 2.95, "LAK": 3.34}, {"member": "Σ17 (334)[1-10] symmetric tilt boundary, at 93.4°", "note": "Few or none of the search's random starts led straight to this form, so a lower one may well exist.", "r²SCAN": 3.1, "PBEsol": 2.92, "LAK": 3.43}, {"member": "Σ57 (445)[1-10] symmetric tilt boundary, at 97.0°", "note": "Few or none of the search's random starts led straight to this form, so a lower one may well exist. In r²SCAN and LAK: a crystal's potential in the slab strays from its bulk's by over 0.15 eV somewhere, so the slab may be too short. In the transmission's longer slab r²SCAN leaves a force of 0.12 eV/Å on a relaxed atom.", "r²SCAN": 2.94, "PBEsol": 2.79, "LAK": 3.22}, {"member": "Σ3 (111)[1-10] symmetric tilt boundary, at 109.5°", "note": "In r²SCAN, PBEsol and LAK: a crystal's potential in the slab strays from its bulk's by over 0.15 eV somewhere, so the slab may be too short.", "r²SCAN": 1.15, "PBEsol": 1.11, "LAK": 1.22}, {"member": "Σ41 (443)[1-10] symmetric tilt boundary, at 124.1°", "note": "Few or none of the search's random starts led straight to this form, so a lower one may well exist. In LAK: a crystal's potential in the slab strays from its bulk's by over 0.15 eV somewhere, so the slab may be too short.", "r²SCAN": 3.9, "PBEsol": 3.73, "LAK": 4.17}, {"member": "Σ11 (332)[1-10] symmetric tilt boundary, at 129.5°", "r²SCAN": 3.57, "PBEsol": 3.45, "LAK": 3.8}, {"member": "Σ59 (553)[1-10] symmetric tilt boundary, at 134.0°", "r²SCAN": 3.91, "PBEsol": 3.76, "LAK": 4.21}, {"member": "Σ9 (221)[1-10] symmetric tilt boundary, at 141.1°", "r²SCAN": 2.25, "PBEsol": 2.22, "LAK": 2.34}, {"member": "Σ27 (552)[1-10] symmetric tilt boundary, at 148.4°", "r²SCAN": 3.46, "PBEsol": 3.37, "LAK": 3.68}, {"member": "Σ19 (331)[1-10] symmetric tilt boundary, at 153.5°", "r²SCAN": 3.81, "PBEsol": 3.61, "LAK": 4.2}, {"member": "Σ33 (441)[1-10] symmetric tilt boundary, at 159.9°", "r²SCAN": 3.7, "PBEsol": 3.47, "LAK": 4.18}, {"member": "Σ51 (551)[1-10] symmetric tilt boundary, at 163.9°", "r²SCAN": 2.89, "PBEsol": 2.74, "LAK": 3.23}], "agreement": {"margin": 0.02, "all methods": {"on_each_member's_sign": {"agree": 20, "disagree": 0}, "on_each_pair's_order": {"agree": 177, "disagree": 5, "too_close_to_tell": 8}}, "PBEsol against r²SCAN": {"on_each_member's_sign": {"agree": 20, "disagree": 0}, "on_each_pair's_order": {"agree": 185, "disagree": 1, "too_close_to_tell": 4}, "mean_difference": -0.128, "mean_absolute_difference_as_percent_of_the_mean_size": 4.3, "mean_absolute_difference_in_changes_between_members_as_percent_of_their_mean_size": 8.2}, "LAK against r²SCAN": {"on_each_member's_sign": {"agree": 20, "disagree": 0}, "on_each_pair's_order": {"agree": 179, "disagree": 3, "too_close_to_tell": 8}, "mean_difference": 0.243, "mean_absolute_difference_as_percent_of_the_mean_size": 8.1, "mean_absolute_difference_in_changes_between_members_as_percent_of_their_mean_size": 14.9}}}]}